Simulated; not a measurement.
{"formula": "Na2BaMn(PO4)2", "space_group": "P-3m1", "property": "refractive index and optical absorption", "method": {"name": "r²SCAN+U by independent particles, moved to HSE06's gap, without excitons, local fields, phonons or spin–orbit coupling", "program": "dft", "known_error": "We have no test on magnets, and in our tests on 54 other crystals with direct gaps over 1.2 eV, it missed the refractive index measured below the gap by 3% on average."}, "notes": ["In a magnet one shift for all transitions is crude, and those within an ion's own shell, which colour many such crystals, are missing.", "The onsets share the error of HSE06's gap. We have no test on such salts of divalent manganese, and in our tests on ten ionic halides without moments, to which it gave 4 to 6 eV, HSE06 was 1.1 to 2.6 eV narrower than the measured band gap.", "The remaining notes are on the crystal's structure and ground state.", "In our tests on oxides of divalent Mn or Ni, the gap in r²SCAN with a U was mostly too narrow, by up to 1.8 eV.", "r²SCAN+U can choose the wrong magnetic order, or give one to a crystal that really has none."], "values": {"refractive_index_at_long_wavelengths": 1.66, "electronic_permittivity": 2.76, "refractive_index_at_589_nm": 1.68, "refractive_index_at_589_nm_by_polarisation": {"across c": 1.67, "along c": 1.69}, "birefringence_at_long_wavelengths": 0.022, "birefringence_at_589_nm": 0.022, "abbe_number": 65, "onset_of_direct_absorption_at_1_per_μm_eV": 6.53, "onset_above_band_gap_eV": 1.11, "onset_of_direct_absorption_at_10_per_μm_eV": 7.34, "direct_absorption_at_589_nm_per_μm": 0, "efficiency_of_an_ideal_solar_cell_0.5_μm_thick_by_direct_absorption_percent": 0.0}, "structure": {"cell": {"a": 5.415, "c": 7.047}, "sites": [["Na", "2d", "1/3", "2/3", 0.3164], ["Ba", "1a", 0, 0, 0], ["Mn", "1b", 0, 0, 0.5], ["P", "2d", "1/3", "2/3", 0.7681], ["O", "2d", "1/3", "2/3", 0.9846], ["O", "6i", 0.1794, 0.8206, 0.6898]], "relaxed_in": "r²SCAN+U (U = 1.7 eV on Mn)", "starting_structure": "a calculated one from the Open Quantum Materials Database"}, "ground_state": {"method": "r²SCAN+U", "program": "dft", "energy_above_hull_meV_per_atom": 2, "magnetic_order": "antiferromagnetic"}, "notes_on_the_results": {"notes": ["Every transition is moved up by 0.94 eV, which makes the least direct gap 5.44 eV, as in HSE06. That is also its band gap, to within 0.02 eV.", "The transition across r²SCAN+U's least direct gap is forbidden or nearly so: its Kane energy 2|p|²/m is under 0.01 eV. The first transition at that point whose mean Kane energy is 1 eV or more lies 2.31 eV higher.", "Direct absorption that is under 1 per μm, but can still matter in a thick piece, begins at the least direct gap of 5.44 eV.", "Some polarisation reaches 1 per μm at 6.46 eV, and at 6.84 eV all of them do, a spread of 0.38 eV. By axis, it is first reached at 6.49 eV across c and 6.84 eV along c. In between, the strongest absorption falls back to 1.4 per μm, at 6.60 eV.", "Up to 12 eV, the mean ε₂, smoothed, has peaks of 1.0 at 7.9 eV and 3.4 at 10.5 eV."]}, "run_times": {"this_property": ["HSE06 single point with band energies (28 atoms, 18 k-points, bands at 7 k-points, spin-polarised): 52 s on 16 vCPUs (AMD EPYC).", "r²SCAN+U single point with independent-particle optics, 2 runs (28 atoms, 144 k-points, spin-polarised): 36 s (1 k-point for the optics, 67 empty bands) and 37 min (99 empty bands) on 16 vCPUs (AMD EPYC).", "Together these used 10 vCPU-hours."]}}